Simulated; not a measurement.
{"formula": "HfPtZn", "space_group": "P-62m", "property": "plasma frequency and Fermi velocity", "method": {"name": "r²SCAN", "program": "The DFT code and BoltzTraP2 26.3.1", "known_error": "In our tests on 28 metals, its plasma frequencies missed the measured ones by 13% in the median and were mostly too high, most of all in the magnets Fe and FeSn, at 1.7 and 2.6 times the measured."}, "notes": ["BoltzTraP2 interpolated the bands from 294 irreducible k-points. The sums over the Fermi surface are at 300 K, without spin–orbit coupling. The plasma frequency is Drude's, unscreened. All electrons are taken to have one mean free path λ, which isn't calculated. Correlations that make electrons heavier are left out."], "structure": {"cell": {"a": 7.132, "c": 3.481}, "sites": [["Hf", "3f", 0.3964, 0, 0], ["Pt", "1a", 0, 0, 0], ["Pt", "2d", "1/3", "2/3", 0.5], ["Zn", "3g", 0.7327, 0, 0.5]], "relaxed_in": "r²SCAN", "starting_structure": "a calculated one from the Open Quantum Materials Database"}, "values": {"plasma_frequency_eV": 3.97, "rms_fermi_velocity_1e5_m_per_s": 4.57, "resistivity_times_mean_free_path_1e-16_ohm_m2": 15.3, "lowest_plasma_frequency_eV": 3.11, "highest_plasma_frequency_eV": 5.28, "resistivity_times_mean_free_path_along_best_axis_1e-16_ohm_m2": 9.67, "resistivity_times_mean_free_path_along_worst_axis_1e-16_ohm_m2": 21.6}, "ground_state": {"method": "r²SCAN", "program": "dft", "energy_above_hull_meV_per_atom": 31, "magnetic_order": "none"}, "notes_on_the_results": {"notes": ["The plasma frequency is 3.11 eV in the ab plane and 5.28 along c, with a root mean square of 3.97. On their own k-mesh, these sums have 0.49 states per eV and atom at the Fermi level.", "The resistivity times λ is 21.6 × 10⁻¹⁶ Ω m² in the ab plane and 9.67 along c, with a harmonic mean of 15.3.", "The remaining notes are on the crystal's structure and ground state.", "The crystal lies 31 meV per atom above another structure of this formula, one built by analogy with a form of HfPdZn, in space group Cmcm."]}, "run_times": {"this_property": ["r²SCAN single point with band energies, 2 runs (9 atoms, 396 k-points): 36 s (bands at 56 k-points) and 58 s (bands at 120 k-points) on 4 vCPUs (Intel Xeon).", "r²SCAN single point with band energies, 3 runs (9 atoms, 396 k-points): from 11 s (bands at 294 k-points) to 62 s (bands at 320 k-points) on 16 vCPUs, summing to 89 s.", "BoltzTraP2, band interpolation and Boltzmann transport, 3 runs (9 atoms, 6 bands): from 5 s (56 irreducible k-points) to 6 s (294 irreducible k-points) on 4 vCPUs (Intel Xeon), summing to 16 s.", "Together these used 31 vCPU-minutes."]}}